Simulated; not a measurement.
{"series": "Exchange of H in SiH3Z with NH3, in the gas", "what_changes": "the ligand Z, which stays", "about": "These values are gathered from the members' own records, and the series may have further members that aren't given here. A pair of members is compared in the methods that have both. The methods disagree on it if two put it in opposite orders, each by more than any stated margin, and it's otherwise too close to tell if one is within that margin. Signs are counted likewise. A percentage is null where the mean size is within the margin. Agreement between methods doesn't show that they're right.", "quantities": [{"quantity": "the reaction's enthalpy at 298 K, in kJ/mol", "methods_and_checks": ["Single points, in Gaussian bases, on PBE0-D3(BJ) structures, with shared vibrational and spin–orbit terms. CCSD(T) is in a triple-zeta basis, with MP2's correction to quadruple zeta. A member may never have been made. The check that follows covers only the members that are marked as within it. On 30 measured exchange enthalpies (nearly all the mean, per ligand, of replacing all of a centre's halides, methyls or hydrides with HF or water), ωB97M-V is off by a mean of 5 kJ/mol (11%), and passes the marks that were set beforehand."], "members": [{"member": "SiH4 (Z = H)", "note": "It's within the check.", "ωB97M-V": -30.1, "PBE0-D3(BJ)": -25.5, "r²SCAN-D4": -31.5, "ωB97M(2)": -29.1, "CCSD(T)": -30.4}, {"member": "SiH3Me (Z = Me)", "note": "It's within the check.", "ωB97M-V": -37.4, "PBE0-D3(BJ)": -32.4, "r²SCAN-D4": -39.0, "ωB97M(2)": -36.3, "CCSD(T)": -37.6}, {"member": "SiH3(SiH3) (Z = SiH3, silyl)", "note": "It's within the check.", "ωB97M-V": -26.2, "PBE0-D3(BJ)": -21.6, "r²SCAN-D4": -27.3, "ωB97M(2)": -25.2, "CCSD(T)": -26.3}, {"member": "SiH3Cl (Z = Cl)", "note": "It's within the check.", "ωB97M-V": -54.9, "PBE0-D3(BJ)": -50.4, "r²SCAN-D4": -57.4, "ωB97M(2)": -53.7, "CCSD(T)": -54.4}, {"member": "SiH3(NMe2) (Z = NMe2, dimethylamido)", "note": "It's within the check.", "ωB97M-V": -54.4, "PBE0-D3(BJ)": -49.8, "r²SCAN-D4": -56.8, "ωB97M(2)": -53.4, "CCSD(T)": -54.8}, {"member": "SiH3(NEt2) (Z = NEt2, diethylamido)", "note": "It's within the check.", "ωB97M-V": -55.9, "PBE0-D3(BJ)": -50.8, "r²SCAN-D4": -58.1, "ωB97M(2)": -54.9, "CCSD(T)": -56.4}, {"member": "SiH3(NiPr2) (Z = NiPr2, diisopropylamido)", "note": "It's within the check.", "ωB97M-V": -52.8, "PBE0-D3(BJ)": -47.7, "r²SCAN-D4": -54.8, "ωB97M(2)": -51.8, "CCSD(T)": -53.4}, {"member": "SiH3(NsBu2) (Z = NsBu2, di-sec-butylamido)", "note": "It's within the check.", "ωB97M-V": -54.8, "PBE0-D3(BJ)": -48.8, "r²SCAN-D4": -55.5, "ωB97M(2)": -53.0, "CCSD(T)": -54.4}, {"member": "SiH3(NSi2H6) (Z = NSi2H6, disilylamido)", "note": "It's within the check.", "ωB97M-V": -55.1, "PBE0-D3(BJ)": -50.3, "r²SCAN-D4": -57.3, "ωB97M(2)": -53.8, "CCSD(T)": -54.8}], "agreement": {"margin": 4.0, "all methods": {"on_each_member's_sign": {"agree": 9, "disagree": 0}, "on_each_pair's_order": {"agree": 20, "disagree": 0, "too_close_to_tell": 16}}, "PBE0-D3(BJ) against ωB97M-V": {"on_each_member's_sign": {"agree": 9, "disagree": 0}, "on_each_pair's_order": {"agree": 20, "disagree": 0, "too_close_to_tell": 16}, "mean_difference": 4.92, "mean_absolute_difference_as_percent_of_the_mean_size": 10.5, "mean_absolute_difference_in_changes_between_members_as_percent_of_their_mean_size": 3.9}, "r²SCAN-D4 against ωB97M-V": {"on_each_member's_sign": {"agree": 9, "disagree": 0}, "on_each_pair's_order": {"agree": 20, "disagree": 0, "too_close_to_tell": 16}, "mean_difference": -1.79, "mean_absolute_difference_as_percent_of_the_mean_size": 3.8, "mean_absolute_difference_in_changes_between_members_as_percent_of_their_mean_size": 5.8}, "ωB97M(2) against ωB97M-V": {"on_each_member's_sign": {"agree": 9, "disagree": 0}, "on_each_pair's_order": {"agree": 20, "disagree": 0, "too_close_to_tell": 16}, "mean_difference": 1.16, "mean_absolute_difference_as_percent_of_the_mean_size": 2.5, "mean_absolute_difference_in_changes_between_members_as_percent_of_their_mean_size": 2.0}, "CCSD(T) against ωB97M-V": {"on_each_member's_sign": {"agree": 9, "disagree": 0}, "on_each_pair's_order": {"agree": 20, "disagree": 0, "too_close_to_tell": 16}, "mean_difference": -0.1, "mean_absolute_difference_as_percent_of_the_mean_size": 0.8, "mean_absolute_difference_in_changes_between_members_as_percent_of_their_mean_size": 3.8}}}, {"quantity": "the saddle point's enthalpy over the separate reactants at 298 K, in kJ/mol", "methods_and_checks": ["Single points, in Gaussian bases, on PBE0-D3(BJ) structures, with shared vibrational and spin–orbit terms. CCSD(T) is in a triple-zeta basis, with MP2's correction to quadruple zeta. A member may never have been made. The check that follows covers only the members that are marked as within it. A check on 9 measured activation energies (of β-hydride elimination from alkyls of B, Al and Ga, and of the decay of SiH4, Si2H6 and GeH4) missed its marks, as only 5 gave a saddle in PBE0. With ωB97M-V added for such saddles, 9 of the same cases give one, and ωB97M-V is off by a mean of 10 kJ/mol (6.3%), and most on Si2H6, whose saddle lies under its products. Its changes between like molecules are 83% off, and too few are clear for a verdict. Any complex of the two reactants isn't calculated here. Where a Lewis acid meets a base such as NH3 or H2O, the barrier from their complex can be higher by 100 kJ/mol or more."], "members": [{"member": "SiH4 (Z = H)", "ωB97M-V": 171.7, "PBE0-D3(BJ)": 156.2, "r²SCAN-D4": 155.8, "ωB97M(2)": 179.0, "CCSD(T)": 181.3}, {"member": "SiH3Me (Z = Me)", "ωB97M-V": 168.2, "PBE0-D3(BJ)": 153.6, "r²SCAN-D4": 153.1, "ωB97M(2)": 175.3, "CCSD(T)": 177.5}, {"member": "SiH3(SiH3) (Z = SiH3, silyl)", "ωB97M-V": 160.5, "PBE0-D3(BJ)": 145.7, "r²SCAN-D4": 146.3, "ωB97M(2)": 167.9, "CCSD(T)": 170.7}, {"member": "SiH3Cl (Z = Cl)", "ωB97M-V": 136.8, "PBE0-D3(BJ)": 121.3, "r²SCAN-D4": 120.0, "ωB97M(2)": 143.9, "CCSD(T)": 147.5}, {"member": "SiH3(NMe2) (Z = NMe2, dimethylamido)", "ωB97M-V": 146.4, "PBE0-D3(BJ)": 130.2, "r²SCAN-D4": 129.2, "ωB97M(2)": 151.7, "CCSD(T)": 153.2}, {"member": "SiH3(NEt2) (Z = NEt2, diethylamido)", "ωB97M-V": 142.2, "PBE0-D3(BJ)": 127.7, "r²SCAN-D4": 125.8, "ωB97M(2)": 147.7, "CCSD(T)": 149.4}, {"member": "SiH3(NiPr2) (Z = NiPr2, diisopropylamido)", "ωB97M-V": 151.9, "PBE0-D3(BJ)": 136.4, "r²SCAN-D4": 135.7, "ωB97M(2)": 157.6, "CCSD(T)": 159.0}, {"member": "SiH3(NsBu2) (Z = NsBu2, di-sec-butylamido)", "ωB97M-V": 152.0, "PBE0-D3(BJ)": 136.3, "r²SCAN-D4": 135.8, "ωB97M(2)": 157.7, "CCSD(T)": 159.1}, {"member": "SiH3(NSi2H6) (Z = NSi2H6, disilylamido)", "ωB97M-V": 140.3, "PBE0-D3(BJ)": 122.9, "r²SCAN-D4": 124.9, "ωB97M(2)": 147.3, "CCSD(T)": 150.1}], "agreement": {"margin": 4.0, "all methods": {"on_each_member's_sign": {"agree": 9, "disagree": 0}, "on_each_pair's_order": {"agree": 29, "disagree": 0, "too_close_to_tell": 7}}, "PBE0-D3(BJ) against ωB97M-V": {"on_each_member's_sign": {"agree": 9, "disagree": 0}, "on_each_pair's_order": {"agree": 31, "disagree": 0, "too_close_to_tell": 5}, "mean_difference": -15.5, "mean_absolute_difference_as_percent_of_the_mean_size": 10.2, "mean_absolute_difference_in_changes_between_members_as_percent_of_their_mean_size": 6.9}, "r²SCAN-D4 against ωB97M-V": {"on_each_member's_sign": {"agree": 9, "disagree": 0}, "on_each_pair's_order": {"agree": 31, "disagree": 0, "too_close_to_tell": 5}, "mean_difference": -15.9, "mean_absolute_difference_as_percent_of_the_mean_size": 10.5, "mean_absolute_difference_in_changes_between_members_as_percent_of_their_mean_size": 7.3}, "ωB97M(2) against ωB97M-V": {"on_each_member's_sign": {"agree": 9, "disagree": 0}, "on_each_pair's_order": {"agree": 30, "disagree": 0, "too_close_to_tell": 6}, "mean_difference": 6.46, "mean_absolute_difference_as_percent_of_the_mean_size": 4.2, "mean_absolute_difference_in_changes_between_members_as_percent_of_their_mean_size": 6.8}, "CCSD(T) against ωB97M-V": {"on_each_member's_sign": {"agree": 9, "disagree": 0}, "on_each_pair's_order": {"agree": 29, "disagree": 0, "too_close_to_tell": 7}, "mean_difference": 8.64, "mean_absolute_difference_as_percent_of_the_mean_size": 5.7, "mean_absolute_difference_in_changes_between_members_as_percent_of_their_mean_size": 12.3}}}]}